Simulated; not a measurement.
{"formula": "Sr2HoSbO6", "space_group": "P2_1/c", "property": "Bader charges", "method": {"name": "r²SCAN, with Bader's analysis of the density", "program": "our DFT code", "known_error": "In our tests on ten compounds of lanthanides with 4f in the core, our DFT code's charge on the lanthanide was 0.03 to 0.08 e higher than VASP's, and no other element's differed by more."}, "notes": ["A Bader charge is not an oxidation state: in a salt it's usually smaller, and in an alloy it also counts how the atoms share the space.", "Our own script averages the atoms' charges, and gives any maximum of the density on a bond between two like atoms of a non-metal or metalloid to those atoms.", "The values leave out spin–orbit coupling.", "The remaining notes are on the crystal's structure and ground state.", "Ho is calculated as trivalent, with its 4f electrons held in the core, so their moment and levels are left out. Its PAW file is pslibrary's, regenerated with an added f projector that was set by agreement with VASP.", "The gap in r²SCAN is usually too narrow, but the 4f levels that are left out, above all Pr's and Tb's, can really lie inside a wide gap, and make the real one narrower still.", "The ground state's values with spin–orbit coupling are our DFT code's without it, plus the changes that VASP finds in r²SCAN, since our DFT code can't add it with our PAW files that hold 4f electrons in the core."], "caution": "The crystal's structure or ground state is in some doubt; see the notes after the results.", "structure": {"cell": {"a": 5.804, "b": 5.847, "c": 10.051, "beta": 125.07}, "sites": [["Sr", "4e", 0.2578, 0.0315, 0.7505], ["Ho", "2a", 0, 0, 0], ["Sb", "2d", 0.5, 0, 0.5], ["O", "4e", 0.1905, 0.0187, 0.2642], ["O", "4e", 0.2675, 0.7023, 0.038], ["O", "4e", 0.3406, 0.228, 0.04]], "relaxed_in": "r²SCAN", "starting_structure": "a calculated one from the Materials Project"}, "values": {"mean_charges_e": {"Sr": 1.62, "Ho": 2.17, "Sb": 3.05, "O": -1.41}, "mean_basin_volumes_Å3": {"Sr": 16.6, "Ho": 12.5, "Sb": 8.8, "O": 14.2}}, "ground_state": {"method": "r²SCAN", "program": "our DFT code", "energy_above_hull_meV_per_atom": 0, "magnetic_order_without_4f_moments": "none"}, "notes_on_the_results": {"notes": ["The remaining notes are on the crystal's structure and ground state.", "Learned potentials relaxed some other structures of this formula and put them higher, and DFT didn't calculate them, so one may still be lower."]}, "run_times": {"this_property": ["Our DFT code, r²SCAN single point with Bader charges (20 atoms, 150 k-points): 14 s on 16 vCPUs (AMD EPYC)."]}}